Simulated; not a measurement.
{"formula": "ThAu", "space_group": "Cmcm", "property": "optical response and colour of a metal", "method": {"name": "r²SCAN", "program": "dft", "known_error": "In our tests on 21 metals, its reflectance near 633 nm missed the measured one by 4 percentage points in the median, but by 19 to 28 in copper, TiN and AuAl₂, and in an earlier test by 38 in VN."}, "notes": ["The spectrum is that of independent particles, without local fields or spin–orbit coupling. The free electrons' damping isn't calculated, but taken as 0.1 eV. The transitions between bands are smeared by 0.1 eV, and their lifetimes, which would smooth peaks and dips, are left out.", "A reflectance is a flat surface's at normal incidence, and the colour is that of its mirror reflection in daylight. They and ε are means over polarisations. The film is free-standing and has that mean ε, and the sunlight is AM1.5G. The sphere is far smaller than the wavelength, and a value for a range is a mean over photon energy.", "r²SCAN puts the filled d bands of Au too high, so any transitions from them begin too low, in a true metal by some tenths of an eV. These are the figures of the magnetic order that is given, and can change much with that order. The plasma energy and colour can be far off if the moments are false.", "The lowest plasmon is taken as the first energy at which ε₁ rises through zero with an ε₂ under 2, or under 5 if that zero is sharp. The strongest peak of energy loss can lie far higher. Over 8 eV ε₁ often grazes zero, so the plasmon can be many eV wide, and another zero could have counted. Its energy hasn't been tested against measurement."], "caution": "The crystal's structure or ground state is in some doubt; see the notes after the results.", "values": {"unscreened_plasma_energy_of_free_electrons_eV": 3.99, "least_unscreened_plasma_energy_over_polarisations_eV": 3.2, "polarisation_of_plasmon_and_onset": "along a", "lowest_plasmon_eV": 13.66, "interband_onset_eV": null, "reflectance_percent": {"450 nm": 54, "550 nm": 61, "633 nm": 62, "650 nm": 62}, "permittivity_at_633_nm": {"ε1": -7.3, "ε2": 20}, "interband_ε2": {"0.5 eV": 61, "0.75 eV": 53, "1 eV": 41, "1.25 eV": 29, "1.5 eV": 27, "2 eV": 19, "3 eV": 7.3, "5 eV": 7.2}, "plasmonic_quality_−ε1/ε2_at_633_nm": 0.36, "colour_CIELAB": {"L*": 82, "a*": -1, "b*": 6, "C*": 6}, "sunlight_absorbed_by_an_opaque_piece_percent": 38, "daylight_through_a_10_nm_film_percent": 26, "width_of_hyperbolic_range_eV": 0.0, "absorption_of_a_small_sphere_in_water_um2_per_um3": {"400 to 700 nm": 23, "700 to 1350 nm": 4.9}, "mean_interband_ε2_from_800_to_2500_nm": 41}, "structure": {"cell": {"a": 3.891, "b": 11.809, "c": 4.588}, "sites": [["Th", "4c", 0, 0.1445, 0.25], ["Au", "4c", 0, 0.4209, 0.25]], "relaxed_in": "r²SCAN", "starting_structure": "a calculated one from the Materials Project"}, "ground_state": {"method": "r²SCAN", "program": "dft", "energy_above_hull_meV_per_atom": 0, "magnetic_order": "ferromagnetic", "kind_of_order_is_decided_in_this_method": false}, "notes_on_the_results": {"notes": ["The free electrons' plasma energy is 3.99 eV (4.4 along a, 3.2 along b and 4.2 along c). The plasmon is given for light polarised along a, where the crystal conducts best. That polarisation's ε₁ first rises through zero at 3.63 eV, but with an ε₂ of 6.5 that is too damped to count as a plasmon. The lowest zero that is sharp, or has little loss, is the plasmon at 13.66 eV.", "Up to 8 eV, the mean ε₂ of the transitions between bands has local peaks of 8.3 at 5.6 eV and 8.2 at 7.0 eV. For light polarised along a, the ε₂ of the transitions between bands is already over 1 at 0.3 eV, the lowest energy that is looked at, so no onset is given. A clear window, in which it stays under 1 just above the plasmon, is looked for only where the plasmon lies under 5 eV.", "At 633 nm, depending on the polarisation, it reflects 65% along a, 60% along b and 60% along c, a contrast of 5 points.", "Between 0.5 and 5 eV, a small sphere of it in water absorbs with its most prominent peak at 3.44 eV, where its cross-section for each volume is 47 μm² per μm³ and ε is −1.6 + 7.0i for the polarisation that absorbs most. The sphere's plasmon needs ε₁ near −3.5 and a small ε₂.", "From 5.63 eV to 6.53 eV, ε₁ is negative for one polarisation and positive for another, and that is the widest of several such stretches. But to count as hyperbolic it has to be larger in size than ε₂ in both, and no such range is 0.05 eV wide. Within that stretch it comes nearest at 6.08 eV, where ε is 0.62 + 7.4i along a, −0.67 + 7.0i along b and 0.79 + 6.8i along c.", "The remaining notes are on the crystal's structure and ground state.", "The magnetic order is undecided, since the lowest states are too close to rank with confidence. DFT often gives a metal weak moments that the real one lacks, so this one's may not be real.", "The moments vanish in a run with spin–orbit coupling, so the magnetic order that is given may exist only without it."]}, "run_times": {"this_property": ["r²SCAN single point with independent-particle optics (4 atoms, 1,920 k-points, 54 empty bands, spin-polarised): 9.4 min on 16 vCPUs (AMD EPYC)."]}}